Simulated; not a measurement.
{"conductor": "AuAl2 (fluorite)", "space_group": "Fm-3m (225)", "shape": "a free-standing (100) film with both faces ending in Al", "atoms_in_the_bare_cut's_repeat": "Al4Au", "nominal_thickness_nm_at_r²SCAN's_lattice": 0.5, "series": ["The (100) films of AuAl2 (fluorite) with both faces ending in Al"], "about": "The ballistic conductance counts the channels that are open along the current, with the atoms at rest. It's the most that this perfect periodic structure could pass, with ideal contacts, and isn't a resistivity: a real line conducts far less once it's longer than a mean free path, and roughness can scatter its surface's states most.", "method": "Plane-wave PAW DFT in VASP, in r²SCAN, PBEsol, RPBE and PBEsol+SOC, at 450 eV, with the datasets Al and Au, about 15 Å of vacuum and no dipole correction. The structure is r²SCAN's, and in PBEsol and RPBE it's scaled evenly to that method's own bulk volume, without being relaxed again. PBEsol+SOC adds spin–orbit coupling to PBEsol's converged potential, without further self-consistency. The self-consistent run, which gives the work function, has a Gaussian smearing of 0.06 eV, and k-points that span 60 Å or more. In its fixed potential we took the bands and their slopes at 201 k-points in r²SCAN, on a mesh that is 2 times as fine near the Fermi level. Our own script then continued each level linearly across its cell of that mesh, found the chemical potential at 300 K, and averaged the number of open channels over the electrons' energies. The bulk's values are calculated likewise, along the same direction. The nominal thickness is that of a layer that holds the conductor's atoms at the bulk's mean volume for an atom. The excess energy is at 0 K, over as much of the bulk crystal as its atoms make, with the rest as Al metal. That is a lower bound, as the conductor may form a richer compound before it can stand beside that element. 1 fΩ m² is 10⁻¹⁵ Ω m², and one quantum is 77.5 µS.", "structure_found_by": "It's a flat cut through the crystal. It keeps r²SCAN's bulk lattice along its plane, in the shortest repeat. PBEsol relaxed all its atoms, both as cut and from a shaken start with no symmetry. The shaken one ended no lower, to within 4 meV, so r²SCAN then relaxed the other. Longer repeats and other packings weren't searched, so it needn't be the lowest form, and a real film might reconstruct or break up. r²SCAN's relaxation has 0.1 eV of smearing, and k-points that span 40 Å or more. With those it also tried a start with parallel moments and one with mixed signs. No moment of 0.1 μB stayed that lowers the cell by 3 meV, so the final runs start with no spin.", "tests": "Our sums gave free electrons' exact conductance within 1% in one, two and three dimensions, but they can miscount at a node or a small gap, usually upwards, unless the mesh there is very fine. Several metals' bulk conductances are within about 1% of those that a second code, our DFT code, gave by another method, and CoSi's and CuAl2's within 3%. A finer mesh moved most tested bulks' by at most about 1%. In seven films, of Cu, Ru, Mo, NiAl, MoP, CoSi and NbAs, a cutoff of 600 eV, 5 Å more vacuum, denser k-points or a finer mesh for the bands moved r²SCAN's conductance by at most 1.1%, its excess energy by 0.4% and its work function by 0.03 eV (0.7%). ", "lab_check": "The conductance hasn't been checked against measurements. The work functions missed our check, on 24 clean faces of ten elements, in films of 1.5 nm or more, against Derry, Kern and Worth's recommended values (as arXiv:1902.07811 quotes them). On average r²SCAN's were 0.28 eV (5.9%) off, PBEsol's 0.20 eV (4.2%) and RPBE's 0.41 eV (8.7%), mostly too low, where our mark was 5%. Their changes between faces were 38 to 43% off, against a mark of 35%, though about 89% had the right sign.", "results": {"r²SCAN": {"ballistic_conductance_along": {"[011]": {"in_quanta_of_2e2_over_h_per_nm_of_width": 7.32, "per_area_of_the_cross_section_per_fOhm_m2": 1.13, "the_bulk's_per_fOhm_m2": 0.712, "over_the_bulk's": 1.59, "quanta_with_the_chemical_potential_shifted_by_eV": {"-0.2": 5.51, "-0.1": 6.25, "+0.1": 7.38, "+0.2": 6.88}, "conductivity_over_the_bulk's_if_all_states_had_one_lifetime": 1.31}, "[001]": {"in_quanta_of_2e2_over_h_per_nm_of_width": 7.21, "per_area_of_the_cross_section_per_fOhm_m2": 1.12, "the_bulk's_per_fOhm_m2": 0.734, "over_the_bulk's": 1.52, "quanta_with_the_chemical_potential_shifted_by_eV": {"-0.2": 5.42, "-0.1": 6.12, "+0.1": 7.21, "+0.2": 6.75}, "conductivity_over_the_bulk's_if_all_states_had_one_lifetime": 1.31}}, "density_of_states_at_the_chemical_potential_per_eV_and_atom_of_the_conductor": 0.707, "the_bulk's_density_of_states": 0.292, "work_function_eV": 4.3, "excess_energy_eV_per_atom": 0.716, "excess_energy_per_nominal_surface_J_m2": 1.59}, "PBEsol": {"lengths_scaled_by": 0.9993, "ballistic_conductance_along": {"[011]": {"in_quanta_of_2e2_over_h_per_nm_of_width": 7.18, "per_area_of_the_cross_section_per_fOhm_m2": 1.11, "the_bulk's_per_fOhm_m2": 0.717, "over_the_bulk's": 1.55, "quanta_with_the_chemical_potential_shifted_by_eV": {"-0.2": 5.75, "-0.1": 6.35, "+0.1": 7.4, "+0.2": 7.12}, "conductivity_over_the_bulk's_if_all_states_had_one_lifetime": 1.26}, "[001]": {"in_quanta_of_2e2_over_h_per_nm_of_width": 6.95, "per_area_of_the_cross_section_per_fOhm_m2": 1.08, "the_bulk's_per_fOhm_m2": 0.742, "over_the_bulk's": 1.45, "quanta_with_the_chemical_potential_shifted_by_eV": {"-0.2": 5.63, "-0.1": 6.18, "+0.1": 7.17, "+0.2": 6.99}, "conductivity_over_the_bulk's_if_all_states_had_one_lifetime": 1.26}}, "density_of_states_at_the_chemical_potential_per_eV_and_atom_of_the_conductor": 0.687, "the_bulk's_density_of_states": 0.302, "work_function_eV": 4.28, "excess_energy_eV_per_atom": 0.699, "excess_energy_per_nominal_surface_J_m2": 1.55}, "RPBE": {"lengths_scaled_by": 1.015, "ballistic_conductance_along": {"[011]": {"in_quanta_of_2e2_over_h_per_nm_of_width": 6.83, "per_area_of_the_cross_section_per_fOhm_m2": 1.04, "the_bulk's_per_fOhm_m2": 0.698, "over_the_bulk's": 1.49, "quanta_with_the_chemical_potential_shifted_by_eV": {"-0.2": 5.53, "-0.1": 6.1, "+0.1": 7.12, "+0.2": 7.01}, "conductivity_over_the_bulk's_if_all_states_had_one_lifetime": 1.19}, "[001]": {"in_quanta_of_2e2_over_h_per_nm_of_width": 6.6, "per_area_of_the_cross_section_per_fOhm_m2": 1.01, "the_bulk's_per_fOhm_m2": 0.727, "over_the_bulk's": 1.39, "quanta_with_the_chemical_potential_shifted_by_eV": {"-0.2": 5.4, "-0.1": 5.97, "+0.1": 6.9, "+0.2": 6.86}, "conductivity_over_the_bulk's_if_all_states_had_one_lifetime": 1.19}}, "density_of_states_at_the_chemical_potential_per_eV_and_atom_of_the_conductor": 0.682, "the_bulk's_density_of_states": 0.309, "work_function_eV": 4.16, "excess_energy_eV_per_atom": 0.605, "excess_energy_per_nominal_surface_J_m2": 1.3}, "PBEsol+SOC": {"lengths_scaled_by": 0.9993, "ballistic_conductance_along": {"[011]": {"in_quanta_of_2e2_over_h_per_nm_of_width": 6.09, "per_area_of_the_cross_section_per_fOhm_m2": 0.943, "the_bulk's_per_fOhm_m2": 0.666, "over_the_bulk's": 1.42, "quanta_with_the_chemical_potential_shifted_by_eV": {"-0.2": 5.45, "-0.1": 5.68, "+0.1": 6.49, "+0.2": 6.63}, "conductivity_over_the_bulk's_if_all_states_had_one_lifetime": 1.18}, "[001]": {"in_quanta_of_2e2_over_h_per_nm_of_width": 6.14, "per_area_of_the_cross_section_per_fOhm_m2": 0.952, "the_bulk's_per_fOhm_m2": 0.661, "over_the_bulk's": 1.44, "quanta_with_the_chemical_potential_shifted_by_eV": {"-0.2": 5.39, "-0.1": 5.65, "+0.1": 6.56, "+0.2": 6.66}, "conductivity_over_the_bulk's_if_all_states_had_one_lifetime": 1.18}}, "density_of_states_at_the_chemical_potential_per_eV_and_atom_of_the_conductor": 0.659, "the_bulk's_density_of_states": 0.302}}, "agreement_on_the_conductance_per_area": {"[011]": {"range_across_methods_as_percent_of_their_mean": 18, "it_is": "above the bulk's in every method"}, "[001]": {"range_across_methods_as_percent_of_their_mean": 16, "it_is": "above the bulk's in every method"}}, "inside_the_film": {"about": "In r²SCAN. The shares of the conductance along [011] weigh each state by its projections on the atoms' spheres, which favour d orbitals.", "layers": 3, "spacings_of_the_top_layers_in_the_bulk_and_here_A": [[1.501, 1.515], [1.501, 1.515]], "percent_of_the_conductance_by_layer_from_the_top": [["Al2", 33.0], ["Au", 34.1], ["Al2", 33.0]]}, "structure_in_r²SCAN": {"repeat_A": [[4.2457, 0.0, 0.0], [0.0, 4.2457, 0.0]], "currents'_directions": {"[011]": [1.0, 0.0, 0.0], "[001]": [0.707, 0.707, 0.0]}, "atoms_A": [["Al", 2.123, 0.0, 7.485], ["Al", 4.246, 2.123, 7.485], ["Au", 4.246, 0.0, 9.0], ["Al", 4.246, 2.123, 10.515], ["Al", 2.123, 0.0, 10.515]]}, "run_times": ["r²SCAN relaxation of a bulk crystal, in VASP, 4 runs (1 to 3 atoms): 12 to 55 s each on 16 vCPUs (AMD EPYC, Intel Xeon).", "r²SCAN bands of a bulk crystal, in VASP (3 atoms): 250 s on 32 vCPUs (AMD EPYC).", "PBEsol relaxation of a bulk crystal, in VASP, 4 runs (1 to 3 atoms): 6 to 22 s each on 16 vCPUs (AMD EPYC, Intel Xeon).", "PBEsol bands of a bulk crystal, in VASP (3 atoms): 193 s on 32 vCPUs (AMD EPYC).", "RPBE relaxation of a bulk crystal, in VASP, 4 runs (1 to 3 atoms): 6 to 20 s each on 16 vCPUs (AMD EPYC, Intel Xeon).", "RPBE bands of a bulk crystal, in VASP (3 atoms): 157 s on 32 vCPUs (AMD EPYC).", "PBEsol bands with spin–orbit coupling of a bulk crystal, in VASP (3 atoms): 761 s on 32 vCPUs (Intel Xeon).", "PBEsol relaxation of a film, in VASP, 2 runs (5 atoms): 22 to 146 s each on 16 vCPUs (AMD EPYC).", "r²SCAN relaxation of a film, in VASP (5 atoms): 49 s on 16 vCPUs (Intel Xeon).", "r²SCAN single point of a film, in VASP, 2 runs (5 atoms): 86 to 109 s each on 16 vCPUs (AMD EPYC).", "r²SCAN bands of a film, in VASP (5 atoms): 369 s on 16 vCPUs (AMD EPYC).", "r²SCAN single point of a bulk crystal, in VASP, 2 runs (1 to 3 atoms): 20 to 73 s each on 16 vCPUs (AMD EPYC, Intel Xeon).", "PBEsol bands of a film, in VASP (5 atoms): 214 s on 16 vCPUs (Intel Xeon).", "PBEsol single point of a bulk crystal, in VASP, 2 runs (1 to 3 atoms): 5 to 31 s each on 16 vCPUs (AMD EPYC).", "RPBE bands of a film, in VASP (5 atoms): 333 s on 16 vCPUs (AMD EPYC).", "RPBE single point of a bulk crystal, in VASP, 2 runs (1 to 3 atoms): 37 to 40 s each on 16 vCPUs (AMD EPYC, Intel Xeon).", "PBEsol bands with spin–orbit coupling of a film, in VASP (5 atoms): 446 s on 16 vCPUs (AMD EPYC)."]}